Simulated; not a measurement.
{"formula": "RbKPtC2", "space_group": "P3m1", "property": "electric field gradients and quadrupole couplings", "method": {"name": "r²SCAN", "program": "dft", "known_error": "In our tests on 74 crystals, 83 quadrupole couplings of various elements lay typically 10% from the measured ones, and within 25% four times in five, though small ones can be far off."}, "notes": ["The gradients are for atoms at rest. Vzz is the tensor's principal value of largest size. A coupling is the size of eQVzz/h, for the isotope's tabulated quadrupole moment Q (Stone, IAEA, INDC(NDS)-0833, 2021). A site's number counts its element's sites in the structure's order.", "Spin–orbit coupling is left out, which can move the gradients at and beside Pt. In our tests it moved some heavy elements' by next to nothing, and Bi's in Bi₂Se₃ by over half.", "The remaining notes are on the crystal's structure and ground state.", "In an intermetallic compound, boride, carbide or silicide of a transition metal, the gap in r²SCAN can be too wide as well as too narrow.", "With spin–orbit coupling a gap in r²SCAN is usually too narrow, so it needn't be nearer the real one than the gap without."], "values": {"sites": {"Rb": {"Vzz_1e21_V_per_m2": 6.54, "asymmetry": 0.0, "isotope": "87Rb", "quadrupole_coupling_size_MHz": 21.1, "highest_NQR_line_MHz": 10.6}, "K": {"Vzz_1e21_V_per_m2": 2.59, "asymmetry": 0.0, "Vzz_axis": "along c", "isotope": "39K", "quadrupole_coupling_size_MHz": 3.78, "highest_NQR_line_MHz": 1.89}, "Pt": {"Vzz_1e21_V_per_m2": null}, "C1": {"Vzz_1e21_V_per_m2": -4.63, "asymmetry": 0.0}, "C2": {"Vzz_1e21_V_per_m2": -4.57, "asymmetry": 0.0}}}, "structure": {"cell": {"a": 5.277, "c": 5.204}, "sites": [["Rb", "1a", 0, 0, 0], ["K", "1b", "1/3", "2/3", 0.4418], ["Pt", "1c", "2/3", "1/3", 0.7029], ["C", "1c", "2/3", "1/3", 0.0816], ["C", "1c", "2/3", "1/3", 0.325]], "relaxed_in": "r²SCAN", "starting_structure": "a calculated one from the Open Quantum Materials Database"}, "ground_state": {"method": "r²SCAN", "program": "dft", "energy_above_hull_meV_per_atom": 6, "magnetic_order": "none"}, "notes_on_the_results": {"notes": ["In 10²¹ V/m², Vzz comes out as −89.9 (asymmetry 0.00) at Pt. That isn't given as a value, since it's what is left of large parts that cancel, on which our codes have disagreed."]}, "run_times": {"this_property": ["r²SCAN single point with electric field gradients (5 atoms, 336 k-points): 16 s on 4 vCPUs (Intel Xeon)."]}}